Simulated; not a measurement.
{"fragment": "Zr(N(CH3)2)2Cp", "formula": "ZrC9H17N2", "abbreviations": {"Cp": "cyclopentadienyl, C5H5"}, "face": "D0₂₃-ZrAl₃(110)", "about": "Part of a network of reactions for the thermal atomic layer deposition of ZrAl3 on itself. The slab was cut from the crystal at rev-vdW-DF2's lattice (a = 4.007, c = 17.296 Å), and is 8.6 Å thick, with its lowest 57% of atoms held and Al outermost. In rev-vdW-DF2 it had the lowest surface energy of 26 endings of 5 low-index faces that aren't polar, each in its smallest cell, at chemical potentials midway between those of the film's equilibria with its two neighbouring solids. In rev-vdW-DF2's tests of this slab with Cl, CO and an adatom, a finer k-mesh than the energies' moved an energy of adsorption by up to 0.03 eV (1.9%), a wider cell (where the site was the same) by 0.01 eV (0.7%), and more held layers by 0.05 eV (3.6%), where the percentages are of those energies' mean size. The film is taken to be this form of the crystal, though it may grow in another, or be amorphous.", "method": "Plane-wave PAW DFT. rev-vdW-DF2 made the structures and vibrations, from starts that learned potentials proposed, and r²SCAN+rVV10, optB88-vdW and RPBE are single points on those structures. optB88-vdW is close kin to rev-vdW-DF2, so their agreement shows little, and RPBE has no dispersion, so it binds large fragments too weakly. A star marks what is adsorbed. Each fragment is alone in its cell on a clean face, where a film that grows is crowded and rough. Energies are electronic, with no zero-point energy unless they say so. The slab is Al110Zr30, with its lowest 80 atoms held, in a cell of 2.45 nm² by 27.5 Å, with a dipole correction. Its k-mesh is 2×2 shifted for structures and 2×2 shifted for energies, which are extrapolated from a Gaussian smearing of 0.2 eV. Each energy had a search for lower electronic states. rev-vdW-DF2's also tested for a magnet, and the other methods have spin only where it found one. Free molecules and solids were relaxed in rev-vdW-DF2 too, in cells and meshes of their own, and each method has one cutoff for them and the slab. Atoms count as bonded within 1.22 times the sum of their covalent radii plus 0.1 Å, and hollows of different stacking aren't told apart. Wavenumbers are with the slab held still, so by the reduced mass the stretch of a bond to one of its atoms is too low, by up to about half where that atom is much the lighter.", "search": "The learned potential PET-MAD relaxed 112 starts, which were made by docking it at random sites. It then tried 96 changes to the lowest. Another learned potential relaxed 144 more starts. DFT relaxed 3 of the proposed structures.", "known_errors": ["Against 9 binding energies of H, O and small molecules on Ru, Rh and Ir, derived from measurements, the mean absolute error was 0.33 eV (29% of the mean size) in rev-vdW-DF2, 0.49 (43%) in r²SCAN+rVV10, 0.33 (29%) in optB88-vdW and 0.29 (25%) in RPBE. In rev-vdW-DF2, all of them were too strong. RPBE's error is mostly that of NH₃ and two alkanes, which it binds too weakly or not at all. In rev-vdW-DF2, 7 differences between them of over 0.2 eV (0.61 on average) were 25% off, and 100% had the right sign. So rev-vdW-DF2 missed our pass mark (0.2 eV and 25%, with differences under 50% off and 85% right in sign). Trends between faces are barely tested. No measured case had a halogen, a precursor or a large ligand, or was on Mo or a compound.", "In all 26 whole reactions that were checked against tabulated enthalpies (of metal halides, carbonyls and RuO₄), all four methods put the way from the gaseous precursor to the film too far uphill, by a mean 1.6 to 1.9 eV a molecule (47% to 57% of the mean size). Their spread doesn't show this error, and how it's shared among the steps is unknown.", "A random 75 early fragments were searched again, about three times as hard and from another seed. In rev-vdW-DF2 that found a state over 0.1 eV lower (3% of a mean formation energy) in 6 of them, by at most 0.8 eV. The larger ones among them had had about 50 to 65 starts on PET-MAD, where later ones have 112."], "first_starts_that_became_something_else_on_PET-MAD": {"ZrH(cyclo[CCHCHCHCH])(N(CH3)2)2*": 1}, "formation_energy_eV": {"reaction": "Zr(solid) + 9 CH4(g) + 2 NH3(g) → Zr(N(CH3)2)2(Cp)* + 12.5 H2(g)", "rev-vdW-DF2": 5.12, "r²SCAN+rVV10": 5.97, "optB88-vdW": 4.88, "RPBE": 8.62, "range": "3.74 eV, 61% of their mean size (1.09 eV without RPBE)", "signs": "agree"}, "in_rev-vdW-DF2": {"bonded": "Zr to 5 Al; N to 1 Al (×2)", "bonds_to_the_slab_Å": {"Zr1–Al(s)": [2.98, 3.0, 3.02, 3.21, 3.27], "N6–Al(s)": [1.96], "N15–Al(s)": [1.97]}, "own_bonds_Å": {"Zr1–N6": 2.39, "C2–N6": 1.48, "N6–C7": 1.47, "Zr1–N15": 2.42, "C11–N15": 1.48, "N15–C16": 1.47, "Zr1–C20": 2.52, "Zr1–C22": 2.5, "C20–C22": 1.42, "Zr1–C24": 2.51, "C22–C24": 1.41, "Zr1–C26": 2.52, "C24–C26": 1.42, "Zr1–C28": 2.54, "C20–C28": 1.42, "C26–C28": 1.42}, "bader_charge_e": -0.48, "bader_charges_e": {"Zr1": 1.64, "C2": 0.3, "N6": -1.37, "C7": 0.29, "C11": 0.3, "N15": -1.36, "C16": 0.28, "C20": -0.16, "C22": -0.15, "C24": -0.14, "C26": -0.17, "C28": -0.15}, "work_function_eV": {"clean": 4.21, "with_it": 3.65}, "largest_move_of_a_slab_atom_Å": 0.21, "poses_and_their_eV_above_it_on_the_structures_mesh": [["Zr to 5 Al; N to 1 Al (×2)", 0.0], ["Zr to 4 Al and 1 Zr; N to 1 Al (×2)", 0.06]], "structure_Å": "Zr1 0.00 0.00 1.65; C2 -1.06 -3.06 2.63; H3 -1.97 -2.80 2.07; H4 -0.91 -4.15 2.54; H5 -1.22 -2.83 3.69; N6 0.12 -2.35 2.09; C7 1.28 -2.79 2.88; H8 2.22 -2.47 2.42; H9 1.30 -3.89 2.96; H10 1.24 -2.38 3.91; C11 2.39 2.31 2.45; H12 1.74 3.06 1.97; H13 3.43 2.65 2.32; H14 2.18 2.30 3.54; N15 2.21 0.98 1.84; C16 3.13 0.07 2.53; H17 2.81 -0.12 3.58; H18 4.15 0.50 2.58; H19 3.20 -0.89 2.00; C20 -0.77 1.94 3.07; H21 -0.43 2.95 2.84; C22 -0.13 1.01 3.94; H23 0.79 1.18 4.50; C24 -0.92 -0.16 3.98; H25 -0.70 -1.04 4.58; C26 -2.04 0.03 3.13; H27 -2.86 -0.67 2.97; C28 -1.95 1.34 2.59; H29 -2.67 1.79 1.91; Al(s) 0.11 -0.03 -1.34; Al(s) 0.25 -2.61 0.14; Al(s) -2.23 -1.04 -0.04; Al(s) 2.44 1.09 -0.12; Al(s) 0.01 2.60 -0.34"}, "run_times": ["a search for a fragment's poses with the learned potential PET-MAD (169 atoms): 1,397 s on 16 vCPUs (AMD EPYC).", "relaxations with a learned potential, and not DFT (169 atoms): 29 s on one shared H100.", "rev-vdW-DF2 relaxation of a slab, 4 runs (140 to 169 atoms): 65 to 1,219 s each on 16 vCPUs (AMD EPYC, Intel Xeon).", "rev-vdW-DF2 single point on a slab, with a search for lower electronic states, 4 runs (140 to 169 atoms): 54 to 464 s each on 16 vCPUs (AMD EPYC, Intel Xeon).", "r²SCAN+rVV10 single point on a slab, with a search for lower electronic states, 2 runs (140 to 169 atoms): 241 to 318 s each on 16 vCPUs (AMD EPYC, Intel Xeon).", "optB88-vdW single point on a slab, with a search for lower electronic states, 2 runs (140 to 169 atoms): 87 to 175 s each on 16 vCPUs (Intel Xeon).", "RPBE single point on a slab, with a search for lower electronic states, 2 runs (140 to 169 atoms): 33 to 56 s each on 16 vCPUs (AMD EPYC).", "rev-vdW-DF2 force constants of an adsorbate by finite differences in the DFT code, 5 runs (169 atoms): 1,147 to 2,568 s each on 16 vCPUs (AMD EPYC, Intel Xeon)."]}